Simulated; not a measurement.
{"formula": "CoVO4", "space_group": "Cmcm", "property": "electric field gradients and quadrupole couplings", "method": {"name": "r²SCAN+U (U = 2.3 eV on Co and 1 eV on V)", "program": "dft", "known_error": "In our tests on 74 crystals, none a known magnet or with a U, 83 quadrupole couplings lay typically 10% from the measured ones, but small ones can be far off, and in four salts with nearly degenerate d orbitals Fe's Mössbauer splittings were mostly 1.6 to 3 times too large."}, "notes": ["The gradients are for atoms at rest. Vzz is the tensor's principal value of largest size. A coupling is the size of eQVzz/h, for the isotope's tabulated quadrupole moment Q (Stone, IAEA, INDC(NDS)-0833, 2021). A site's number counts its element's sites in the structure's order.", "The remaining notes are on the crystal's structure and ground state.", "In a compound of low-spin Fe, Co or Ni without moments, the gap in r²SCAN+U can be too wide as well as too narrow."], "caution": "The crystal's structure or ground state is in some doubt; see the notes after the results.", "values": {"sites": {"Co": {"Vzz_1e21_V_per_m2": -1.22, "asymmetry": 0.69, "isotope": "59Co", "quadrupole_coupling_size_MHz": 12.4, "highest_NQR_line_MHz": 2.53}, "V": {"Vzz_1e21_V_per_m2": 3.41, "asymmetry": 0.32, "Vzz_axis": "along c", "isotope": "51V", "quadrupole_coupling_size_MHz": 4.29, "highest_NQR_line_MHz": 0.909}, "O1": {"Vzz_1e21_V_per_m2": 4.5, "asymmetry": 0.08, "isotope": "17O", "quadrupole_coupling_size_MHz": 2.79, "highest_NQR_line_MHz": 0.835}, "O2": {"Vzz_1e21_V_per_m2": -7.99, "asymmetry": 0.01, "isotope": "17O", "quadrupole_coupling_size_MHz": 4.94, "highest_NQR_line_MHz": 1.48}}}, "structure": {"cell": {"a": 5.451, "b": 8.128, "c": 5.763}, "sites": [["Co", "4a", 0, 0, 0], ["V", "4c", 0, 0.3536, 0.25], ["O", "8f", 0, 0.2306, 0.0228], ["O", "8g", 0.2308, 0.9828, 0.25]], "relaxed_in": "r²SCAN+U (U = 2.3 eV on Co and 1 eV on V)", "starting_structure": "a calculated one from the Materials Project"}, "ground_state": {"method": "r²SCAN+U", "program": "dft", "energy_above_hull_meV_per_atom": 38, "magnetic_order": "none"}, "notes_on_the_results": {"notes": ["By Löwdin's projections, V's d orbitals hold 3.23 electrons, and dxy + dx²−y² − (dxz + dyz)/2 − dz² is +0.01, with z along the axis of Vzz. These counts move charge from anions to cations, so they compare only between sites with like neighbours, and to about 0.03 electron. A positive imbalance makes Vzz more positive, but uneven p orbitals, which aren't counted, often outweigh it.", "The remaining notes are on the crystal's structure and ground state.", "Only estimates put some other structures of this formula higher, so one may still be lower. They rest partly on a stored DFT result in the DFT code's r²SCAN+U+rVV10, shifted by a fit to the scale of the DFT code's r²SCAN+U, and partly on a structure that a learned potential relaxed, and DFT didn't."]}, "run_times": {"this_property": ["r²SCAN+U single point with electric field gradients (12 atoms, 320 k-points): 20 s on 4 vCPUs (AMD EPYC).", "r²SCAN+U single point (12 atoms, 320 k-points): 22 s on 4 vCPUs (AMD EPYC).", "Together these used 2.8 vCPU-minutes."]}}